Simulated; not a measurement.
{"formula": "LiSrAcS3", "space_group": "P2_1/m", "property": "relaxed structure and formation energy", "method": {"name": "r²SCAN+rVV10", "program": "dft", "known_error": "On compounds with a large volume per atom in our tests, it missed measured formation enthalpies by 0.06 eV per atom and volumes by 1.7% on average."}, "notes": ["A learned potential took the relaxation's first steps, and DFT finished it. No distortion of lower symmetry was looked for, except any that an order of spins or orbitals brings, so the crystal may be unstable against one.", "The values with spin–orbit coupling rest on a further run, with no atom moved. All the others leave it out.", "The hull is built from a list of measured and predicted phases of these elements, in the same method. Most of those were relaxed by a learned potential and then loosely by DFT, which in a few left the potential's cell as it was.", "A label such as S1 counts that element's sites, in the structure's order.", "The formation energy is relative to bcc Li, fcc Sr (ferromagnetic in r²SCAN+rVV10, unlike the real metal; the moments lower that metal by about 8 meV per Sr atom), fcc Ac and orthorhombic S₈.", "Our list of phases has no other structure of this formula, so none was compared.", "Actinium has no stable isotope, so this crystal is radioactive.", "The gap in r²SCAN+rVV10 is typically 20 to 30% too narrow, by our tests."], "structure": {"cell": {"a": 8.721, "b": 4.165, "c": 8.729, "beta": 97.95}, "sites": [["Li", "2e", 0.0821, 0.25, 0.0821], ["Sr", "2e", 0.7167, 0.25, 0.1589], ["Ac", "2e", 0.6883, 0.25, 0.655], ["S", "2e", 0.0085, 0.25, 0.8121], ["S", "2e", 0.3393, 0.25, 0.5919], ["S", "2e", 0.3607, 0.25, 0.1118]], "relaxed_in": "r²SCAN+rVV10", "before_relaxation": {"source": "a calculated one from the Alexandria database", "space_group": "P2_1/m", "cell": {"a": 8.784, "b": 4.188, "c": 8.8, "beta": 98.41}, "sites": [["Li", "2e", 0.082, 0.25, 0.0818], ["Sr", "2e", 0.7173, 0.25, 0.1612], ["Ac", "2e", 0.6869, 0.25, 0.6563], ["S", "2e", 0.0076, 0.25, 0.811], ["S", "2e", 0.3391, 0.25, 0.5889], ["S", "2e", 0.3607, 0.25, 0.1128]]}}, "values": {"formation_energy_eV_per_atom": -2.188, "energy_above_hull_meV_per_atom": 99, "cohesive_energy_eV_per_atom": 4.96, "band_gap_eV": 2.22, "gap_is_direct": false, "least_direct_gap_eV": 2.27, "density_g_per_cm3": 4.42, "volume_Å3_per_atom": 26.17, "magnetic_order": "none", "formation_energy_with_spin_orbit_eV_per_atom": -2.187, "band_gap_with_spin_orbit_eV": 2.22, "least_direct_gap_with_spin_orbit_eV": 2.27, "dimensions_of_bonding": 3, "is_polar": false, "nearest_neighbours_Å": {"Li–S": 2.36, "Ac–S": 2.94, "Sr–S": 3.07}, "neighbours": {"Li": "4 S (1 at 2.36, 1 at 2.41 and 2 at 2.45 Å) [LiS₄ tetrahedron, angles 104 to 116°]", "Sr": "7 S at 3.07 to 3.16 Å", "Ac": "6 S (1 at 2.94, 4 at 2.98 and 1 at 3.02 Å) [AcS₆ octahedron, angles 84 to 108°]", "S1": "3 Li (1 at 2.36 and 2 at 2.45 Å), 1 Ac at 2.94 Å and 2 Sr at 3.16 Å", "S2": "3 Ac (2 at 2.98 and 1 at 3.02 Å) and 2 Sr at 3.10 Å", "S3": "1 Li at 2.41 Å, 2 Ac at 2.98 Å and 3 Sr (1 at 3.07 and 2 at 3.15 Å)"}, "shortest_distances_of_other_pairs_Å": {"Li–Li": 2.81, "Li–Sr": 3.35, "Li–Ac": 3.51}, "lowest_mixture_of_other_formulas": [{"formula": "SrAc2S4", "space_group": "I-42d", "share_of_atoms": 0.583, "formation_energy_eV_per_atom": -2.562, "structure_is_by_analogy": true}, {"formula": "Li2S", "space_group": "Fm-3m", "share_of_atoms": 0.25, "formation_energy_eV_per_atom": -1.511, "structure_is_from": "the Materials Project"}, {"formula": "SrS", "space_group": "Fm-3m", "share_of_atoms": 0.167, "formation_energy_eV_per_atom": -2.489, "structure_is_from": "the Materials Project"}], "energy_above_that_mixture_meV_per_atom": 99}, "notes_on_the_results": {"notes": ["Through its 4 S, Li shares edges with 2 Li, 3 Sr and 2 Ac, and corners with 2 Li (Li–S–Li 116°), 3 Sr and 1 Ac. Through its 7 S, Sr shares faces with 2 Sr, edges with 3 Li, 2 Sr and 4 Ac, and corners with 3 Li and 6 Ac. Through its 6 S, Ac shares edges with 2 Li, 4 Sr and 4 Ac, and corners with 1 Li and 6 Sr.", "No moments survive from a start with parallel spins.", "The band gap is indirect, from a point near k = (0.08, 0.07, 0.33) to Γ. At their nearest, the two edges' k-points lie 0.28 Å⁻¹ apart. The least direct gap lies at Γ. Here k is in the reciprocal axes of the conventional cell."]}, "run_times": {"relaxation_and_ground_state": ["The learned potential PET-MAD, first guess at the structure, which DFT may not use (12 atoms): 11 s on 4 vCPUs (AMD EPYC).", "r²SCAN+rVV10 single point, 2 runs (12 atoms): 10 s (24 k-points) and 50 s (36 k-points, spin-polarised) on 4 vCPUs.", "r²SCAN+rVV10 single point (12 atoms, 140 k-points): 7 s on 16 vCPUs (AMD EPYC).", "r²SCAN+rVV10 relaxation (12 atoms, 36 k-points, 7 steps): 27 s on 16 vCPUs (AMD EPYC).", "r²SCAN+rVV10 single point with band energies (12 atoms, 36 k-points, bands at 72 k-points): 7 s on 16 vCPUs (AMD EPYC).", "r²SCAN+rVV10 single point with band energies (12 atoms, 36 k-points, bands at 20 k-points): 13 s on 4 vCPUs (AMD EPYC).", "r²SCAN+rVV10+SOC single point with band energies (12 atoms, 24 k-points, bands at 14 k-points): 20 s on 16 vCPUs (AMD EPYC).", "Together these used 22 vCPU-minutes."]}}